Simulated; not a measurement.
{"fragment": "CH2OH", "formula": "CH3O", "covered_by": "(EtCp)*, 3 in the cell, or 1.8 a nm²", "abbreviations": {"EtCp": "ethylcyclopentadienyl, C7H9"}, "face": "Ru(10-15)", "about": "Part of a network of reactions for the thermal atomic layer deposition of Ru on itself. The slab was cut from the crystal at rev-vdW-DF2's lattice (a = 2.711, c = 4.276 Å), and is 7.2 Å thick, with its lowest 50% of atoms held. It has narrow (0001) terraces, between steps of both close-packed sorts. In rev-vdW-DF2's tests of this slab with Cl, CO and an adatom, a finer k-mesh than the energies' moved an energy of adsorption by up to 0.01 eV (0.6%), a wider cell (where the site was the same) by 0.01 eV (0.6%), and more held layers by 0.13 eV (7.0%), where the percentages are of those energies' mean size.", "method": "Plane-wave PAW DFT in our DFT code. rev-vdW-DF2 made the structures and vibrations, from starts that learned potentials proposed, and r²SCAN+rVV10, optB88-vdW and RPBE are single points on those structures. optB88-vdW is close kin to rev-vdW-DF2, so their agreement shows little. RPBE has no dispersion, so it binds large fragments too weakly, to the slab and to each other. A star marks what is adsorbed. Energies are electronic, with no zero-point energy unless they say so. PET-MAD ran with D3 dispersion. The slab is Ru100, with its lowest 50 atoms held, in a cell of 1.69 nm² by 25 Å, with a dipole correction. Its k-mesh is 2×2 shifted for structures and 2×2 shifted for energies, which are extrapolated from a Gaussian smearing of 0.2 eV. Each energy had a search for lower electronic states. rev-vdW-DF2's also tested for a magnet, and the other methods have spin only where it found one. In a bond or a structure the slab's atoms are marked (s) and the layer's (l), and z is from the slab's highest atom under the layer alone. Atoms count as bonded within 1.22 times the sum of their covalent radii plus 0.1 Å, and hollows of different stacking aren't told apart. Wavenumbers are with the slab held still, so by the reduced mass the stretch of a bond to one of its atoms is too low, by up to about half where that atom is much the lighter. The layer is held still too, so the stretch of a heavy atom's bond to one of its light atoms can be several times too low. The layer's copies are spectators, and whatever the equation names is added to them. Every structure has that same count, which stay whole on the slab but are arranged anew, and its energy is taken against the layer alone, as its own search arranged it, which needn't be the lowest way. What is added can squeeze the spectators into the rest of a small cell, which can cost more than on a wide face at this coverage. Only a metal atom that is added, bare or in a complex, may bond to spectators, and not if one of its ligands is their like. Any other bond to one counts as another species, and so as another step. Whether such a layer would form, or last at a process's temperature, isn't tested here.", "the_layer_alone_in_rev-vdW-DF2": {"copies_by_their_bonds": {"C to 1 Ru (×4)": 2, "C to 1 Ru (×5)": 1}}, "known_errors": ["Against 9 binding energies of H, O and small molecules on Ru, Rh and Ir, derived from measurements, the mean absolute error was 0.33 eV (29% of the mean size) in rev-vdW-DF2, 0.49 (43%) in r²SCAN+rVV10, 0.33 (29%) in optB88-vdW and 0.29 (25%) in RPBE. In rev-vdW-DF2, all of them were too strong. RPBE's error is mostly that of NH₃ and two alkanes, which it binds too weakly or not at all. In rev-vdW-DF2, 7 differences between them of over 0.2 eV (0.61 on average) were 25% off, and 100% had the right sign. So rev-vdW-DF2 missed our pass mark (0.2 eV and 25%, with differences under 50% off and 85% right in sign). Trends between faces are barely tested. No measured case had a halogen, a precursor or a large ligand, or was on Mo or a compound.", "That check is of clean faces. Among spectators only two values were checked, water's binding among O on Ru and CO's barrier to burning among O on Rh (with 0.44 of a layer, against the measured 0.5), and the mean absolute error was 0.18 eV (20% of the mean size) in rev-vdW-DF2, 0.33 (37%) in r²SCAN+rVV10, 0.18 (21%) in optB88-vdW and 0.27 (30%) in RPBE. These are too few for a pass.", "A lower arrangement may exist. A fragment that is no step's reactant has seldom had such a start.", "Of 161 random states and tops on covered faces, a search twice as long from another seed found one lower by over 0.1 eV for 29 (18%), by 1.12 eV at most, and only a higher one for 25. It found one for 1 of the 2 that had none.", "In 14 random cases with no spin in the narrower cells, VASP's r²SCAN+rVV10 gave the saddles' heights over their two ends within 0.008 eV of this program's on average (1.0% of their mean size), and 0.04 eV at worst."], "search": "The learned potential PET-MAD relaxed 66 starts, and then 32 changes to the lowest. Some were set aside, as it bonded to a spectator (8 starts); a spectator broke up (3 starts). Another learned potential relaxed the lowest again. DFT relaxed 4 of the proposed structures.", "reaction": "CH4(g) + H2O(g) → CH2OH* + 1.5 H2(g)", "its_energy_eV": {"covered": {"rev-vdW-DF2": 0.66, "r²SCAN+rVV10": 0.67, "optB88-vdW": 0.69, "RPBE": 1.54, "range": "0.88 eV, 99% of their mean size (0.03 eV without RPBE)", "signs": "agree"}, "clean": {"rev-vdW-DF2": 0.36, "r²SCAN+rVV10": 0.32, "optB88-vdW": 0.35, "RPBE": 1.15}}, "rise_from_the_clean_face_eV": {"rev-vdW-DF2": 0.3, "r²SCAN+rVV10": 0.36, "optB88-vdW": 0.34, "RPBE": 0.39, "range": "0.09 eV, 26% of their mean size (0.06 eV without RPBE)", "signs": "agree"}, "in_rev-vdW-DF2": {"bonded": "C to 2 Ru; H to 1 Ru", "bonded_on_the_clean_face": "C to 1 Ru; O to 1 Ru", "bonds_to_the_slab_Å": {"C1–Ru(s)": [2.14, 2.26], "H2–Ru(s)": [1.9]}, "own_bonds_Å": {"C1–H2": 1.19, "C1–H3": 1.1, "C1–O4": 1.41, "O4–H5": 0.99}, "bader_charge_e": -0.3, "bader_charges_e": {"C1": 0.21, "H2": -0.03, "H3": 0.05, "O4": -1.05, "H5": 0.53}, "work_function_eV": {"the_layer_alone": 3.8, "with_it": 3.87}, "wavenumbers_cm-1": "73 98 186 256 416 460 579 960 994 1150 1322 1429 2092 2925 3350", "to_the_nearest_spectators_Å": ["H3–H(l) 2.50", "H5–H(l) 2.56", "H2–H(l) 2.63"], "structure_Å": "C1 0.00 0.00 1.70; H2 -0.31 1.14 1.86; H3 0.83 -0.09 2.43; O4 -1.04 -0.86 2.11; H5 -1.66 -0.94 1.35; Ru(s) -0.47 1.40 -0.01; Ru(s) 0.88 -1.00 0.02; H(l) 2.42 1.79 2.81; H(l) -3.38 0.88 1.83; H(l) -0.47 3.71 2.39"}, "notes": ["Some of the clean face's values are from a cell of another width."], "run_times": ["a search for a fragment's layers with the learned potential PET-MAD (260 atoms): 8,901 s on 16 vCPUs (AMD EPYC).", "anneals by molecular dynamics, and relaxations with a learned potential, and not DFT (148 atoms): 145 s on one shared H100.", "relaxations with a learned potential, and not DFT, 2 runs (148 to 153 atoms): 2 s each on one shared H100.", "rev-vdW-DF2 relaxation of a slab in our DFT code, 8 runs (148 to 153 atoms): 426 to 1,521 s each on 16 vCPUs (AMD EPYC, Intel Xeon).", "rev-vdW-DF2 single point on a slab in our DFT code, with a search for lower electronic states, 4 runs (148 to 153 atoms): 83 to 1,580 s each on 16 vCPUs (AMD EPYC, Intel Xeon).", "a search for a fragment's poses with the learned potential PET-MAD (105 atoms): 247 s on 16 vCPUs (AMD EPYC).", "a search for a fragment's poses among spectators with the learned potential PET-MAD (153 atoms): 787 s on 16 vCPUs (Intel Xeon).", "r²SCAN+rVV10 single point on a slab in our DFT code, with a search for lower electronic states, 2 runs (148 to 153 atoms): 333 to 346 s each on 16 vCPUs (AMD EPYC).", "optB88-vdW single point on a slab in our DFT code, with a search for lower electronic states, 2 runs (148 to 153 atoms): 92 to 184 s each on 16 vCPUs (AMD EPYC, Intel Xeon).", "RPBE single point on a slab in our DFT code, with a search for lower electronic states, 2 runs (148 to 153 atoms): 70 to 281 s each on 16 vCPUs (AMD EPYC, Intel Xeon).", "rev-vdW-DF2 force constants of an adsorbate by finite differences in our DFT code (153 atoms): 1,005 s on 16 vCPUs (AMD EPYC)."]}